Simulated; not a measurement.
{"formula": "Y2Ir3PdGe4", "space_group": "P-4m2", "property": "relaxed structure and formation energy", "method": {"name": "r²SCAN", "program": "dft", "known_error": "On alloys and other crystals with few anions or none in our tests, it missed measured formation enthalpies by 0.05 eV per atom and volumes by 1.5% on average. Its competing phases and elements may have used any of our builds. Put on one zero, their energies agreed within 0.13 meV per atom in nine of ten, but about one magnetic run in fifty ended in another state."}, "notes": ["A learned potential took the relaxation's first steps, and DFT finished it. No distortion of lower symmetry was looked for, except any that an order of spins or orbitals brings, so the crystal may be unstable against one.", "The values with spin–orbit coupling rest on a further run, with no atom moved. All the others leave it out.", "The hull is built from a list of measured and predicted phases of these elements, in the same method. Most of those were relaxed by a learned potential and then loosely by DFT, which in a few left the potential's cell as it was.", "In our tests the cohesive energies of 22 transition metals missed by 0.4 eV per atom on average, and a compound carries its elements' errors in proportion.", "The states at the Fermi level are averaged over about 0.1 eV.", "A label such as Ir1 counts that element's sites, in the structure's order.", "Our list of phases has no other structure of this formula, so none was compared."], "structure": {"cell": {"a": 4.199, "c": 10.14}, "sites": [["Y", "2g", 0, 0.5, 0.2582], ["Ir", "1a", 0, 0, 0], ["Ir", "2g", 0, 0.5, 0.6283], ["Pd", "1b", 0.5, 0.5, 0], ["Ge", "1c", 0.5, 0.5, 0.5], ["Ge", "1d", 0, 0, 0.5], ["Ge", "2g", 0, 0.5, 0.8645]], "relaxed_in": "r²SCAN", "before_relaxation": {"source": "a calculated one from the Alexandria database", "space_group": "P-4m2", "cell": {"a": 4.223, "c": 10.262}, "sites": [["Y", "2g", 0, 0.5, 0.2586], ["Ir", "1a", 0, 0, 0], ["Ir", "2g", 0, 0.5, 0.6284], ["Pd", "1b", 0.5, 0.5, 0], ["Ge", "1c", 0.5, 0.5, 0.5], ["Ge", "1d", 0, 0, 0.5], ["Ge", "2g", 0, 0.5, 0.8638]]}}, "values": {"formation_energy_eV_per_atom": -0.819, "energy_above_hull_meV_per_atom": 28, "cohesive_energy_eV_per_atom": 5.74, "band_gap_eV": 0.0, "states_at_fermi_level_per_eV_per_atom": 0.44, "unenhanced_sommerfeld_coefficient_mJ_per_K2_per_mol_of_atoms": 1.03, "density_g_per_cm3": 10.69, "volume_Å3_per_atom": 17.88, "magnetic_order": "none", "formation_energy_with_spin_orbit_eV_per_atom": -0.81, "band_gap_with_spin_orbit_eV": 0.0, "states_at_fermi_level_with_spin_orbit_per_eV_per_atom": 0.46, "dimensions_of_bonding": 3, "is_polar": false, "nearest_neighbours_Å": {"Ir–Ge": 2.39, "Pd–Ge": 2.51, "Y–Ir": 3.18}, "neighbours": {"Y": "6 Ir (4 at 3.18 and 2 at 3.36 Å), 8 Ge (4 at 3.22 and 4 at 3.23 Å) and 2 Pd at 3.36 Å", "Ir1": "4 Ge at 2.51 Å, 4 Pd at 2.97 Å and 4 Y at 3.36 Å", "Ir2": "5 Ge (1 at 2.39 and 4 at 2.47 Å) and 4 Y at 3.18 Å", "Pd": "4 Ge at 2.51 Å, 4 Ir at 2.97 Å and 4 Y at 3.36 Å", "Ge1 and Ge2": "4 Ir at 2.47 Å, 4 Ge at 2.97 Å and 4 Y at 3.23 Å [distorted cuboctahedron]", "Ge3": "3 Ir (1 at 2.39 and 2 at 2.51 Å), 2 Pd at 2.51 Å and 4 Y at 3.22 Å"}, "shortest_distances_of_other_pairs_Å": {"Ir–Ir": 3.95}, "lowest_mixture_of_other_formulas": [{"formula": "Y4Ir7Ge6", "space_group": "Im-3m", "share_of_atoms": 0.567, "formation_energy_eV_per_atom": -0.942, "structure_is_by_analogy": true}, {"formula": "YIrGe2", "space_group": "Immm", "share_of_atoms": 0.222, "formation_energy_eV_per_atom": -0.875, "structure_is_from": "the Materials Project"}, {"formula": "YPd6Ge4", "space_group": "P-6m2", "share_of_atoms": 0.122, "formation_energy_eV_per_atom": -0.67, "structure_is_from": "Alexandria"}, {"formula": "IrPd3Ge4", "space_group": "Pm", "share_of_atoms": 0.089, "formation_energy_eV_per_atom": -0.416, "structure_is_from": "OQMD"}], "energy_above_that_mixture_meV_per_atom": 28}, "notes_on_the_results": {"notes": ["The formation energy is relative to hcp Y (ferromagnetic in r²SCAN, unlike the real metal; the moments lower that metal by about 40 meV per Y atom), fcc Ir, fcc Pd (ferromagnetic in r²SCAN, unlike the real metal; the moments lower that metal by about 10 meV per Pd atom) and diamond Ge.", "No lower state came from starting with parallel or opposed spins."]}, "run_times": {"relaxation_and_ground_state": ["The learned potential PET-MAD, first guess at the structure, which DFT may not use (10 atoms): 11 s on 4 vCPUs (Intel Xeon).", "r²SCAN single point, 8 runs (10 atoms): from 12 s (200 k-points, light settings) to 26 s (486 k-points) on 4 vCPUs (AMD EPYC), summing to 2.5 min.", "r²SCAN single point, 3 runs (20 atoms, spin-polarised, light settings): from 13 s (100 k-points) to 30 s (128 k-points) on 16 vCPUs (AMD EPYC), summing to 62 s.", "r²SCAN relaxation (10 atoms, 256 k-points, 5 steps): 12 s on 16 vCPUs (AMD EPYC).", "r²SCAN single point with band energies (10 atoms, 256 k-points, bands at 126 k-points): 14 s on 16 vCPUs (AMD EPYC).", "r²SCAN single point with density of states (10 atoms, 147 k-points, 1,176-point k-mesh for the density of states): 29 s on 4 vCPUs (AMD EPYC).", "r²SCAN+SOC single point with density of states (10 atoms, 147 k-points, 1,176-point k-mesh for the density of states): 40 s on 16 vCPUs (AMD EPYC).", "Together these used 47 vCPU-minutes."]}}